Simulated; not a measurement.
{"formula": "Nb2V5Mo5", "space_group": "C2/m", "property": "orbital make-up of the electronic states", "method": {"name": "r²SCAN, with Löwdin's projections of the states", "program": "our DFT code", "known_error": "In our tests on 61 crystals, our DFT code and VASP agreed within 0.05 eV on a centre and 1 point on a share nine times in ten, but another choice of orbitals often changes a share by 10 to 60% of itself, and typically moves a centre by 0.1 eV, or by 0.3 for an early metal's d and 0.7 for a metal's p."}, "notes": ["Our DFT code projects the states on free atoms' orbitals, made orthogonal by Löwdin's method, and our own script averages over energy, so counts and shares are approximate.", "A shell's centre is the mean energy of the middle 80% of its filled states, over all its element's atoms, and its marks are the means around their 10% and 90% points. Its count includes its share of the bonds, so a formally empty shell has one too.", "Energies are from the Fermi level, and states are counted down to −17 eV. A shell may have gaps between its marks, so its centre is a mean and needn't be a level. Weight in a distant band can pull a mark far out, and the centre too.", "Densities of states are of both spins, and are converged to about 5%, except beside narrow peaks and in dips. Those at the Fermi level are averaged over about 0.1 eV, so beside a steep edge they take in its tail.", "The rest of the states lies in shells that aren't named, such as most elements' outer s, or in no orbital, as between the atoms. Most metals' empty p shells aren't projected on, so their neighbours' counts and shares take in part of that weight."], "caution": "The crystal's structure or ground state is in some doubt; see the notes after the results.", "structure": {"cell": {"a": 13.206, "b": 4.337, "c": 7.667, "beta": 124.93}, "sites": [["Nb", "4i", 0.3344, 0, 0.6705], ["V", "2a", 0, 0, 0], ["V", "4i", 0.0766, 0, 0.4178], ["V", "4i", 0.1682, 0, 0.8392], ["Mo", "2d", 0, 0.5, 0.5], ["Mo", "4i", 0.2501, 0, 0.2474], ["Mo", "4i", 0.4163, 0, 0.0862]], "relaxed_in": "r²SCAN", "starting_structure": "a calculated one from the Alexandria database"}, "values": {"filled_shells": {"Nb 4d": {"electrons_per_atom": 4.3, "centre_eV": -2.12, "lower_mark_eV": -3.9, "upper_mark_eV": -0.5}, "V 3d": {"electrons_per_atom": 3.8, "centre_eV": -1.5, "lower_mark_eV": -3.3, "upper_mark_eV": -0.3}, "Mo 4d": {"electrons_per_atom": 5.3, "centre_eV": -2.2, "lower_mark_eV": -3.8, "upper_mark_eV": -0.7}}, "states_at_the_fermi_level_per_eV_per_atom": 0.79, "mean_states_per_eV_per_atom_in_ranges_from_the_fermi_level": {"−1.5 to 0 eV": 1.34, "−0.3 to 0 eV": 1.03, "0 to 0.3 eV": 0.7, "0 to 1.5 eV": 0.67}, "shares_at_the_fermi_level_percent": {"V 3d": 50, "Mo 4d": 22, "Nb 4d": 11, "the rest": 16}, "states_at_the_fermi_level_per_eV_per_atom_of_its_element": {"Nb 4d": 0.53, "V 3d": 0.94, "Mo 4d": 0.42}}, "ground_state": {"method": "r²SCAN", "program": "our DFT code", "energy_above_hull_meV_per_atom": 41, "magnetic_order": "ferromagnetic", "kind_of_order_is_decided_in_this_method": false}, "notes_on_the_results": {"notes": ["Within 1.5 eV of the Fermi level the density of states, per eV and atom and averaged over about 0.1 eV, is highest (1.60) at −0.65 eV. It stays above half of that from −2.38 to −0.03 eV, which reaches beyond those 1.5 eV. Within 1.5 eV of the Fermi level it is lowest (0.51) at +0.60 eV.", "The remaining notes are on the crystal's structure and ground state.", "The magnetic order is undecided, since the lowest states are too close to rank with confidence. DFT often gives a metal weak moments that the real one lacks, so this one's may not be real."]}, "run_times": {"this_property": ["Our DFT code, r²SCAN single point with density of states (12 atoms, 10×10×10 k-mesh, 17×17×17 k-mesh for the density of states, spin-polarised): 6.1 min on 16 vCPUs (AMD EPYC)."]}}